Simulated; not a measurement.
{"formula": "Hg2Ge2AsP3", "space_group": "C2", "property": "a calculation that gave no result", "of": {"calculation": "a search for hops corrected by DFT", "settings": {"ion": "Hg", "by": "interstitial", "directions": 3}}, "method": {"name": "a search for hops corrected by DFT, for the crystal as relaxed in r²SCAN", "program": "UPET 0.3.1, and the DFT code"}, "notes": ["The remaining notes are on the crystal's structure and ground state.", "The ground state's two gaps alone don't show whether spin–orbit coupling has inverted the bands."], "caution": "The crystal's structure or ground state is in some doubt; see the notes after the results.", "structure": {"cell": {"a": 12.421, "b": 5.773, "c": 5.803, "beta": 117.37}, "sites": [["Hg", "4c", 0.1303, 0, 0.8684], ["Ge", "4c", 0.1263, 0.4854, 0.38], ["As", "2a", 0, 0.7164, 0], ["P", "2b", 0, 0.2701, 0.5], ["P", "4c", 0.2494, 0.2365, 0.282]], "relaxed_in": "r²SCAN", "starting_structure": "a calculated one from the Open Quantum Materials Database"}, "ground_state": {"method": "r²SCAN", "program": "dft", "energy_above_hull_meV_per_atom": 22, "magnetic_order": "none"}, "notes_on_the_results": {"notes": ["No barrier is given for interstitial Hg in all three directions, since DFT didn't settle the saddle in 10 steps from the learned potential's structure. The search ran in the learned potential PET-MAD, in a supercell of 48 atoms that repeats every 10.7 Å, with the crystal's lattice held. The interstitial is made by adding Hg²⁺, against a uniform background charge. The crystal's gap is too narrow to tell whether the interstitial keeps that charge, or passes some of it to the bands. As the potential relaxes it in this supercell, without DFT, the interstitial can rest in several forms. Form A is a pair of Hg atoms 2.77 Å apart that share one Hg site. Form B, which is 0.07 eV higher, is a pair of Hg atoms 2.76 Å apart that share one Hg site. In r²SCAN, form A is the lowest, and form B is 0.04 eV higher. Energies are counted from the interstitial's lowest form, and the potential's values, in the same supercell, are in brackets. Those values, all of the potential's other figures below and the lengths of the hops come from structures that the potential relaxed and DFT didn't. The interstitial's hops calculated in r²SCAN are one from form A to form B, in which 4 atoms move, but not in step, by 3.14, 2.89, 1.33 and 1.31 Å, with its saddle at 0.58 eV (0.62); one from form B to form B, in which 3 atoms move, but not in step, by 3.05, 1.47 and 1.31 Å, at 0.58 eV (0.62); one from form A to form B, in which 4 atoms move, but not in step, by 3.08, 2.89, 1.47 and 1.33 Å, at 0.59 eV (0.62); one from form A to form B, in which the interstitial only turns in place, 2 atoms moving by 1.88 and 1.88 Å, at 0.69 eV (0.58); one from form A to form B, in which 3 atoms move together, by 3.51, 1.45 and 1.31 Å, at 0.77 eV (0.69); one from form A to form A, in which 3 atoms move together, by 2.49, 1.45 and 1.33 Å, at 0.79 eV (0.61); one from form A to form B, in which 3 atoms move together, by 3.48, 1.47 and 1.33 Å, at 0.81 eV (0.69); one from form B to form B, in which 3 atoms move together, by 2.53, 1.47 and 1.47 Å, at 0.81 eV (0.69); one from form A to form A, in which 3 atoms move together, by 3.06, 1.45 and 1.33 Å, at 0.84 eV (0.68); one from form A to form B, in which 3 atoms move together, by 3.34, 1.45 and 1.31 Å, at 0.87 eV (0.76); one from form A to form B, in which 3 atoms move, but not in step, by 3.29, 1.33 and 1.31 Å, at 0.98 eV (0.70). DFT's steps broke off before they had settled the saddle at 0.84 eV and the saddle at 0.98 eV, so each of those energies is only the last step's, and is no result. The potential's own energies, on structures that it relaxed and DFT didn't, give 0.62 eV in this supercell. Taken as they stand, DFT's give a path in all three directions at 0.77 eV. That figure comes from a run that broke down, so it is no result. In the supercell the potential has 0.62 eV for the saddle that limits its own easiest path, and on the same structures, with no atom moved, a second potential, PET-OMat, has 0.51 eV.", "The remaining notes are on the crystal's structure and ground state.", "In r²SCAN, a gap as narrow as this crystal's is often half the real one, or less."]}, "run_times": {"this_calculation": ["The learned potential PET-MAD, relaxations and nudged elastic bands for an interstitial's hops, then single points of the smaller cell in PET-OMat (49 atoms, at least 15 paths, minima and saddles relaxed again with 289 atoms): 25 min on 16 vCPUs (AMD EPYC).", "The learned potential PET-MAD, finite-difference Hessian to precondition DFT's steps, 13 runs (49 atoms): 21 to 53 s each on 4 vCPUs, summing to 7.2 min.", "r²SCAN single point, 54 runs (49 atoms, 45 k-points, charged cell): 52 s to 1.9 min each on 16 vCPUs (AMD EPYC), summing to 73 min.", "Together these used 26 vCPU-hours."]}}